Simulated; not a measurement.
{"formula": "Cu2Al2TeSe3", "space_group": "C2", "property": "lattice thermal conductivity", "of": {"temperature_K": 600}, "method": {"name": "the phonons' Boltzmann equation with three-phonon, four-phonon and isotope scattering, and wave-like tunnelling between branches, on forces from r²SCAN", "program": "The DFT code, phono3py 4.13 and FourPhonon 1.3, with our own scripts for the force constants", "known_error": "In our test of r²SCAN near 300 K on 7 crystals with such strongly damped phonons, it was typically a factor of 1.4 from the measured value, and mostly too low."}, "notes": ["Te and Se are ordered here on sites with like surroundings, over which a real sample may mix them at random. The conductivity is the ordered model's. Scattering by disorder is left out, so the disordered alloy's may be several times lower, above all where it mixes unlike masses.", "The conductivity is a mean over directions, for the perfect lattice as it is at 0 K, whether or not that survives to this temperature.", "The force constants were fitted to the forces in 178 randomly displaced supercells, with Born charges found by perturbation theory with r²SCAN.", "The strongest bonds set the cubic forces' share, which says little of a loosely held atom.", "The carriers' medians are weighted by the heat that each mode carries, and that of the free path needn't be the product of the other two. These medians follow whichever modes still carry the heat, so more scattering can raise them.", "Branches are counted from the lowest at each wavevector.", "The phonons' mesh has 1,210 wavevectors, and a listed mode's share of the heat is that of all its equivalent wavevectors together. The modes nearest Γ also stand for the longer waves that the mesh misses, so their shares, and those of the lowest frequencies, depend on the mesh. The four-phonon rates are sampled at random, so the lifetime and share of a mode that is scattered mostly that way can be far off.", "Tunnelling between branches is in the conductivity, and is left out of the shares of the heat and of the medians.", "The grains' walls are taken to scatter every phonon. The values by axis within one grain have the bulk crystal's tunnelling.", "An element's sites are numbered in the order in which the structure lists them.", "Wavevectors q are in the reciprocal axes of the conventional cell.", "The values leave out spin–orbit coupling.", "The remaining notes are on the crystal's structure and ground state.", "r²SCAN puts Cu's and Ag's filled d levels too high, so such a compound's gap is typically 0.6 to 1.1 eV too narrow, and can close."], "caution": "Some of these results are doubtful; see the notes after them.", "structure": {"cell": {"a": 12.59, "b": 5.707, "c": 5.71, "beta": 116.33}, "sites": [["Cu", "4c", 0.1308, 0, 0.8678], ["Al", "4c", 0.1294, 0.5241, 0.3908], ["Te", "2a", 0, 0.2559, 0], ["Se", "2b", 0, 0.7636, 0.5], ["Se", "4c", 0.25, 0.2647, 0.746]], "relaxed_in": "r²SCAN", "starting_structure": "a calculated one from the Open Quantum Materials Database"}, "values": {"conductivity_W_per_m_K": 2.6, "conductivity_by_axis_W_per_m_K": {"a": 2.7, "b": 2.5, "c": 2.6}, "isotopically_pure_conductivity_W_per_m_K": 2.6, "conductivity_in_100_nm_grains_W_per_m_K": 1.5, "conductivity_by_axis_within_one_100_nm_grain_W_per_m_K": {"a": 1.5, "b": 1.5, "c": 1.4}, "frequency_below_which_heat_is_carried_in_100_nm_grains_cm-1": {"50%": 40, "90%": 94}, "percent_of_heat_by_the_lowest_three_branches_in_100_nm_grains": 81, "lattice_thermal_diffusivity_mm2_per_s": 1.4, "isochoric_heat_capacity_MJ_per_m3_K": 1.77, "heat_carriers": {"median_free_path_nm": 66, "median_speed_km_per_s": 2.5, "median_lifetime_ps": 28, "percent_of_heat_capacity_that_carries_half_the_heat": 0.34}, "frequency_below_which_heat_is_carried_cm-1": {"50%": 29, "90%": 66}, "percent_of_heat_by_frequency_cm-1": {"0 to 20": 25, "20 to 40": 44, "40 to 60": 20, "60 to 80": 4, "80 to 100": 2, "100 to 120": 2, "over 120": 3}, "percent_of_heat_by_branch": {"1": 42, "2": 30, "3": 17, "4": 1, "5": 2, "6": 1, "7 to 24": 6}, "modes_that_carry_the_most_heat": [{"branch": 1, "at": "q = (0, 0, 1/11)", "equivalent_wavevectors": 2, "frequency_cm-1": 13, "speed_km_per_s": 2.9, "lifetime_ps": 160, "percent_of_heat": 3.7}, {"branch": 1, "at": "q = (0, 1/11, 0)", "equivalent_wavevectors": 2, "frequency_cm-1": 14, "speed_km_per_s": 2.8, "lifetime_ps": 150, "percent_of_heat": 3.1}, {"branch": 3, "at": "q = (1/5, 0, 0)", "equivalent_wavevectors": 2, "frequency_cm-1": 25, "speed_km_per_s": 4.2, "lifetime_ps": 56, "percent_of_heat": 2.9}, {"branch": 1, "at": "q = (1/5, 0, 0)", "equivalent_wavevectors": 2, "frequency_cm-1": 16, "speed_km_per_s": 2.7, "lifetime_ps": 130, "percent_of_heat": 2.8}, {"branch": 1, "at": "q = (1/5, 0, −1/11)", "equivalent_wavevectors": 2, "frequency_cm-1": 13, "speed_km_per_s": 2.5, "lifetime_ps": 140, "percent_of_heat": 2.6}, {"branch": 3, "at": "q = (0, 1/11, 0)", "equivalent_wavevectors": 2, "frequency_cm-1": 23, "speed_km_per_s": 4.3, "lifetime_ps": 45, "percent_of_heat": 2.3}, {"branch": 2, "at": "q = (1/5, 1/11, −1/11)", "equivalent_wavevectors": 4, "frequency_cm-1": 20, "speed_km_per_s": 2.8, "lifetime_ps": 60, "percent_of_heat": 2.3}, {"branch": 2, "at": "q = (0, 1/11, 1/11)", "equivalent_wavevectors": 4, "frequency_cm-1": 20, "speed_km_per_s": 2.9, "lifetime_ps": 51, "percent_of_heat": 2.1}], "heat_capacity_weighted_anharmonic_linewidth_percent_of_frequency": 4.6, "that_linewidth_without_four_phonon_scattering_percent": 2.6, "cubic_forces_at_classical_thermal_displacements_percent_of_harmonic": 28, "four_phonon_percent_of_heat_carrying_phonons_scattering": 23, "tunnelling_percent_of_conductivity": 6}, "ground_state": {"method": "r²SCAN", "program": "dft", "energy_above_hull_meV_per_atom": 16, "magnetic_order": "none"}, "notes_on_the_results": {"notes": ["The conductivity would be 31% higher without four-phonon scattering, and 1% lower in the relaxation-time approximation.", "Our own correction for the longest sound waves, which phono3py's mesh samples poorly, gives 17% of the conductivity.", "Tunnelling isn't calculated again for the mean values without four-phonon scattering, with one isotope of each element and in grains, but is held at 0.15 W/(m K).", "By the fitted force constants, the lowest optical mode at Γ is 63 cm⁻¹, with 53% of its kinetic energy on Cu, 28% on Se (18% on Se2 and 10% on Se1) and 16% on Te; and the lowest mode of the waves that double the cell, at q = (1/2, 1/2, 1/2), is 51 cm⁻¹, with 43% of its kinetic energy on Cu, 34% on Te and 21% on Se (12% on Se2).", "At 600 K its phonons are strongly damped. Heat then also shifts their frequencies, which is left out, and can change the value by a third or more.", "A separate calculation of its harmonic spectrum, by frozen waves, found no imaginary mode at its own wavevectors."]}, "run_times": {"this_property": ["Drawing of randomly displaced supercells: 1 s on 4 vCPUs (Intel Xeon).", "r²SCAN single point, 94 runs: from 10 s (32 atoms, 12 k-points) to 25 s (40 atoms, 12 k-points) on 16 vCPUs (AMD EPYC), summing to 23 min.", "r²SCAN single point, 88 runs: from 17 s (24 atoms, 9 k-points) to 42 s (40 atoms, 6 k-points) on 4 vCPUs (AMD EPYC), summing to 39 min.", "r²SCAN DFPT permittivity and Born charges with their ground state (8 atoms, 128 k-points, further k-points of its own for the field's response): 5.9 min on 4 vCPUs (Intel Xeon Platinum 8259CL).", "phono3py and FourPhonon, phonon Boltzmann transport with three-phonon scattering and randomly sampled four-phonon processes, after a fit of force constants to given forces (8 atoms, 1,210 three-phonon q-points): 5.4 min on 16 vCPUs (AMD EPYC).", "Together these used 11 vCPU-hours."]}}